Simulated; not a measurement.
{"material": "Na(110) on TaN-ended TaN(11−21) (ε-TaN structure)", "family": "metal films on conducting carbides and nitrides", "design": {"metal": "Na(110)", "substrate": "epsilon-TaN(11-21):TaN"}, "interface": "Na(110) on TaN-ended TaN(11−21) (ε-TaN structure)", "metal_structure": "bcc", "model": "A clean film on a clean face, at 0 K. It is strained to a common cell with at least six of its atoms to a layer, and never to a smaller one or a multiple of that, even where the two lattices match, so it usually meets the face at many different sites. The work of adhesion is the work to part them, or twice the metal's surface energy if that is less. The contact angle follows from it by the Young–Dupré equation.", "method": "r²SCAN+rVV10 with PAW at 450 eV, in the DFT code. The learned potential PET-MAD searched for the face's reconstruction and the film's placing, and DFT relaxed the lowest that it found, with the ceramic's lower half held and the film's outer layers rigid. There is no dipole correction. Each material's crystal and surface energy, and an insulator's band edges, were calculated once beforehand, and aren't among this design's timed runs.", "check_against_measurements": {"summary": "The work of adhesion was compared with published wetting, mostly read at second hand (Samsonov 1980, Xiao 1996, Nicholas 1998, Frage 2002, and others). Nearly all is of liquid drops, whose works were divided by 0.78, the median ratio of the liquids' measured tensions to the calculated surface energies. Only six pairs on these crystals were scored, too few for a verdict. Changes between Ag, Cu, Co and Ni on TiN were 0.89 J/m² off, against 1.68 for predicting none. The one change of substrate was 2.7 J/m² off, against a single doubtful angle for Co on ZrN, so the least change is supported only for a change of metal. On TiN and TiC, Ag, Cu, Co and Sn came out 0.5 to 1.2 J/m² too high. Pairs that reacted in the laboratory or were disputed were left out, though some are allowed here, such as Co on TiC. The angle was not scored, and the height is unchecked. Those six are all on the rock salt structure. Two that were found later, Cu on Mo₂C and Ag on Ti₂SnC, were missed by 0.1 and 0.2 J/m². The second was calculated to wet fully, so its value is just twice silver's surface energy. The other structures are unchecked, as are films of Sb, Bi and compounds.", "properties": {"work of adhesion": {"bar": "missed, with an error in a change of 1.30 J/m² where at most 0.45 was allowed, on 4 independent changes where 8 were needed", "least_change_taken_as_resolved": "1.5 J/m²"}}}, "warnings": ["This face's ending names its highest atoms, or an ionic crystal's highest cation, which needn't make up its whole outer plane."], "caution": "Some of these results are doubtful; see the notes after them.", "work_of_adhesion_J_per_m2": 0.53, "work_to_part_J_per_m2": 1.12, "work_to_part_before_sides_relax_J_per_m2": 1.34, "work_to_part_by_PET_MAD_J_per_m2": 0.92, "given_back_as_sides_relax_J_per_m2": {"film": 0.18, "ceramic": 0.04}, "contact_angle_degrees": 0, "metal_surface_energy_J_per_m2": 0.26, "ceramic_surface_energy_mean_of_both_faces_J_per_m2": 3.29, "first_layer_above_highest_ceramic_atom_angstrom": 2.15, "first_layer_to_nearest_ceramic_atom": {"Na–Ta": {"least_angstrom": 3.13, "mean_angstrom": 3.23, "film_atoms": 8, "film_atoms_near_the_least": 8, "near_means_within_angstrom": 0.35}, "Na–N": {"least_angstrom": 2.34, "mean_angstrom": 2.6, "film_atoms": 8, "film_atoms_near_the_least": 7, "near_means_within_angstrom": 0.35}}, "in_the_top_angstrom_of_a_cell_of_the_bare_face": "3 N and 3 Ta", "area_angstrom2": 105.0, "film_principal_strains": [0.0676, -0.0187], "angle_as_laid_between_film_shortest_in_plane_bond_and_face_shortest_repeat_degrees": 11.5, "k_mesh": [3, 2, 1], "crystals": ["TaN is indexed in P-62m, with a = 5.189 Å, c = 2.904 Å, as DFT relaxed it. It started from the Crystallography Open Database's entry 2106407, which PET-MAD relaxed first."], "structure_relaxed_by_PET_MAD": {"cell_angstrom": [[-6.792, 5.886, 0.0], [-4.255, -11.772, 0.0], [0.0, 0.0, 31.154]], "elements": ["Ta", "Ta", "Ta", "N", "N", "N", "N", "N", "N", "N", "N", "N", "Ta", "Ta", "Ta", "Ta", "Ta", "Ta", "Ta", "Ta", "Ta", "N", "N", "N", "N", "N", "N", "N", "N", "N", "Ta", "Ta", "Ta", "Ta", "Ta", "Ta", "Ta", "Ta", "Ta", "N", "N", "N", "N", "N", "N", "N", "N", "N", "Ta", "Ta", "Ta", "Ta", "Ta", "Ta", "Ta", "Ta", "Ta", "N", "N", "N", "N", "N", "N", "N", "N", "N", "Ta", "Ta", "Ta", "Ta", "Ta", "Ta", "Ta", "Ta", "Ta", "N", "N", "N", "N", "N", "N", "N", "N", "N", "Ta", "Ta", "Ta", "Ta", "Ta", "Ta", "Na", "Na", "Na", "Na", "Na", "Na", "Na", "Na", "Na", "Na", "Na", "Na", "Na", "Na", "Na", "Na", "Na", "Na", "Na", "Na", "Na", "Na", "Na", "Na", "Na", "Na", "Na", "Na", "Na", "Na", "Na", "Na"], "positions_angstrom": [[-0.923, -1.424, 6.257], [-6.024, -7.31, 6.257], [-6.869, -1.424, 6.257], [-3.84, -4.206, 6.33], [-4.685, 1.68, 6.33], [-9.786, -4.206, 6.33], [-6.83, -3.151, 5.5], [-7.675, 2.735, 5.5], [-5.984, -9.037, 5.5], [-8.225, 0.062, 6.574], [-2.278, 0.062, 6.574], [-7.379, -5.824, 6.574], [-6.685, 1.657, 6.729], [-4.994, -10.115, 6.729], [-5.839, -4.229, 6.729], [-4.308, -0.184, 6.825], [-9.409, -6.07, 6.825], [-3.463, -6.07, 6.825], [-2.861, -3.234, 7.735], [-3.707, 2.652, 7.735], [-8.808, -3.234, 7.735], [-0.042, -0.076, 8.11], [-5.143, -5.962, 8.11], [-5.989, -0.076, 8.11], [-7.876, 1.968, 8.535], [-6.184, -9.804, 8.535], [-7.03, -3.918, 8.535], [-3.717, -1.565, 8.486], [-8.818, -7.451, 8.486], [-2.871, -7.451, 8.486], [-6.625, 3.783, 8.735], [-4.934, -7.989, 8.735], [-5.779, -2.103, 8.735], [-2.097, -0.14, 8.731], [-7.198, -6.026, 8.731], [-8.044, -0.14, 8.731], [-4.255, -4.91, 9.685], [-5.101, 0.976, 9.685], [-10.202, -4.91, 9.685], [-1.452, -1.668, 10.135], [-6.547, -7.55, 10.144], [-7.398, -1.668, 10.136], [-2.496, -5.529, 10.456], [-3.342, 0.359, 10.457], [-8.442, -5.528, 10.457], [-5.112, -3.271, 10.467], [-5.955, 2.616, 10.463], [-4.264, -9.157, 10.466], [-3.527, -1.802, 10.662], [-8.622, -7.688, 10.66], [-9.468, -1.805, 10.662], [-8.072, 2.138, 10.666], [-6.38, -9.635, 10.669], [-7.227, -3.75, 10.67], [-0.589, -0.678, 11.68], [-5.684, -6.564, 11.693], [-6.539, -0.678, 11.684], [-2.832, -3.263, 12.13], [-3.669, 2.627, 12.138], [-8.769, -3.263, 12.142], [-4.724, -1.306, 12.357], [-5.561, 4.576, 12.344], [-3.866, -7.201, 12.356], [-7.415, 1.029, 12.36], [-1.468, 1.025, 12.362], [-6.576, -4.861, 12.365], [-4.947, -3.462, 12.633], [-5.784, 2.431, 12.623], [-4.089, -9.347, 12.63], [-2.718, -5.386, 12.623], [-3.572, 0.508, 12.628], [-8.662, -5.388, 12.628], [-1.936, -2.205, 13.657], [-7.013, -8.127, 13.688], [-7.869, -2.219, 13.682], [-4.37, -5.048, 13.937], [-5.202, 0.866, 13.973], [-10.307, -5.037, 13.951], [-6.985, 2.917, 14.437], [-5.274, -8.887, 14.474], [-6.126, -2.993, 14.472], [-2.942, -0.594, 14.467], [-8.027, -6.511, 14.459], [-8.865, -0.592, 14.452], [-5.017, -1.19, 14.394], [-5.868, 4.697, 14.389], [-4.156, -7.084, 14.403], [-7.244, 0.769, 14.397], [-1.319, 0.737, 14.383], [-6.415, -5.164, 14.417], [-11.747, -8.216, 16.814], [-9.769, -3.958, 15.972], [-15.361, -4.349, 16.083], [-8.362, -0.628, 16.937], [-11.923, -1.104, 17.432], [-8.235, -6.781, 16.957], [-10.308, 1.813, 15.85], [-6.344, -3.104, 16.96], [-10.417, -9.582, 19.74], [-10.463, -5.876, 19.691], [-14.045, -6.716, 19.391], [-6.389, -1.32, 19.974], [-9.856, -2.33, 19.887], [-13.67, -3.061, 19.864], [-9.862, 1.476, 19.695], [-13.596, 0.804, 19.952], [-12.152, -8.04, 22.677], [-11.937, -4.361, 22.677], [-15.548, -5.097, 22.677], [-8.111, 0.053, 22.677], [-11.722, -0.682, 22.677], [-8.541, -7.304, 22.677], [-11.507, 2.996, 22.677], [-8.326, -3.626, 22.677], [-10.454, -9.512, 25.654], [-10.239, -5.833, 25.654], [-13.85, -6.569, 25.654], [-6.413, -1.418, 25.654], [-10.024, -2.154, 25.654], [-13.635, -2.89, 25.654], [-9.809, 1.525, 25.654], [-13.42, 0.789, 25.654]]}, "structure_relaxed_by_DFT": {"cell_angstrom": [[-6.792, 5.886, 0.0], [-4.255, -11.772, 0.0], [0.0, 0.0, 31.154]], "elements": ["Ta", "Ta", "Ta", "N", "N", "N", "N", "N", "N", "N", "N", "N", "Ta", "Ta", "Ta", "Ta", "Ta", "Ta", "Ta", "Ta", "Ta", "N", "N", "N", "N", "N", "N", "N", "N", "N", "Ta", "Ta", "Ta", "Ta", "Ta", "Ta", "Ta", "Ta", "Ta", "N", "N", "N", "N", "N", "N", "N", "N", "N", "Ta", "Ta", "Ta", "Ta", "Ta", "Ta", "Ta", "Ta", "Ta", "N", "N", "N", "N", "N", "N", "N", "N", "N", "Ta", "Ta", "Ta", "Ta", "Ta", "Ta", "Ta", "Ta", "Ta", "N", "N", "N", "N", "N", "N", "N", "N", "N", "Ta", "Ta", "Ta", "Ta", "Ta", "Ta", "Na", "Na", "Na", "Na", "Na", "Na", "Na", "Na", "Na", "Na", "Na", "Na", "Na", "Na", "Na", "Na", "Na", "Na", "Na", "Na", "Na", "Na", "Na", "Na", "Na", "Na", "Na", "Na", "Na", "Na", "Na", "Na"], "positions_angstrom": [[-0.923, -1.424, 6.257], [-6.024, -7.31, 6.257], [-6.869, -1.424, 6.257], [-3.84, -4.206, 6.33], [-4.685, 1.68, 6.33], [-9.786, -4.206, 6.33], [-6.83, -3.151, 5.5], [-7.675, 2.735, 5.5], [-5.984, -9.037, 5.5], [-8.225, 0.062, 6.574], [-2.278, 0.062, 6.574], [-7.379, -5.824, 6.574], [-6.685, 1.657, 6.729], [-4.994, -10.115, 6.729], [-5.839, -4.229, 6.729], [-4.308, -0.184, 6.825], [-9.409, -6.07, 6.825], [-3.463, -6.07, 6.825], [-2.861, -3.234, 7.735], [-3.707, 2.652, 7.735], [-8.808, -3.234, 7.735], [-0.042, -0.076, 8.11], [-5.143, -5.962, 8.11], [-5.989, -0.076, 8.11], [-7.876, 1.968, 8.535], [-6.184, -9.804, 8.535], [-7.03, -3.918, 8.535], [-3.717, -1.565, 8.486], [-8.818, -7.451, 8.486], [-2.871, -7.451, 8.486], [-6.625, 3.783, 8.735], [-4.934, -7.989, 8.735], [-5.779, -2.103, 8.735], [-2.097, -0.14, 8.731], [-7.198, -6.026, 8.731], [-8.044, -0.14, 8.731], [-4.255, -4.91, 9.685], [-5.101, 0.976, 9.685], [-10.202, -4.91, 9.685], [-1.46, -1.677, 10.104], [-6.556, -7.563, 10.11], [-7.402, -1.676, 10.11], [-2.486, -5.541, 10.45], [-3.332, 0.346, 10.453], [-8.432, -5.539, 10.452], [-5.122, -3.263, 10.47], [-5.965, 2.623, 10.467], [-4.273, -9.149, 10.468], [-3.53, -1.805, 10.661], [-8.624, -7.691, 10.659], [-9.47, -1.807, 10.66], [-8.078, 2.13, 10.664], [-6.384, -9.642, 10.668], [-7.23, -3.756, 10.669], [-0.568, -0.662, 11.629], [-5.667, -6.549, 11.64], [-6.515, -0.662, 11.64], [-2.854, -3.298, 12.098], [-3.689, 2.596, 12.113], [-8.787, -3.291, 12.117], [-4.73, -1.312, 12.367], [-5.569, 4.577, 12.348], [-3.874, -7.2, 12.355], [-7.41, 1.02, 12.357], [-1.464, 1.013, 12.365], [-6.567, -4.871, 12.362], [-4.952, -3.457, 12.612], [-5.79, 2.436, 12.604], [-4.097, -9.342, 12.606], [-2.706, -5.396, 12.602], [-3.559, 0.499, 12.602], [-8.651, -5.393, 12.605], [-1.938, -2.222, 13.595], [-7.018, -8.124, 13.632], [-7.867, -2.226, 13.63], [-4.34, -5.018, 13.928], [-5.182, 0.884, 13.952], [-10.284, -5.003, 13.941], [-6.947, 2.962, 14.35], [-5.236, -8.838, 14.369], [-6.08, -2.942, 14.383], [-2.887, -0.559, 14.347], [-7.989, -6.456, 14.363], [-8.82, -0.55, 14.362], [-4.973, -1.143, 14.427], [-5.844, 4.747, 14.404], [-4.142, -7.036, 14.421], [-7.216, 0.809, 14.418], [-1.28, 0.778, 14.414], [-6.37, -5.129, 14.433], [-11.901, -8.13, 16.709], [-9.701, -3.904, 15.999], [-15.379, -4.146, 16.02], [-8.46, -0.66, 16.886], [-11.901, -1.163, 17.438], [-8.08, -6.746, 16.852], [-10.298, 1.865, 15.875], [-6.322, -2.946, 16.89], [-10.439, -9.645, 19.421], [-10.628, -5.89, 19.298], [-14.312, -6.605, 18.706], [-6.427, -1.348, 19.906], [-9.849, -2.379, 19.766], [-13.68, -3.138, 19.689], [-9.897, 1.534, 19.547], [-13.652, 0.839, 19.747], [-12.164, -8.059, 22.542], [-11.949, -4.38, 22.542], [-15.56, -5.116, 22.542], [-8.124, 0.034, 22.542], [-11.735, -0.702, 22.542], [-8.553, -7.323, 22.542], [-11.52, 2.977, 22.542], [-8.338, -3.645, 22.542], [-10.466, -9.531, 25.519], [-10.251, -5.852, 25.519], [-13.862, -6.588, 25.519], [-6.426, -1.437, 25.519], [-10.036, -2.173, 25.519], [-13.647, -2.909, 25.519], [-9.822, 1.506, 25.519], [-13.433, 0.77, 25.519]]}, "work_of_adhesion_is_capped": "The calculated work to part is larger than the metal's own work of cohesion, so the work of adhesion is the latter. The work to part is the interface's, and a margin of under about 0.1 J/m² doesn't settle which would break first.", "notes_on_the_results": {"warnings": ["The first layer's atoms have moved sideways against one another by 1.2 Å in rms, so that layer has turned or rearranged under the rest of the film, and the results are for that structure. In PET-MAD this placing takes 0.92 J/m² to part, against a median of 0.92 for all 16."]}, "run_times": ["search of a film's placings with PET-MAD (122 atoms): 114 s on 16 vCPUs (AMD EPYC).", "r²SCAN+rVV10 relaxation of a slab, 5 runs (32 to 122 atoms): 28 to 617 s each on 16 vCPUs (AMD EPYC, Intel Xeon)."]}